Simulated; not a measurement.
{"formula": "BaNi2Bi2", "space_group": "C2/m", "property": "electric field gradients and quadrupole couplings", "method": {"name": "r²SCAN", "program": "our DFT code", "known_error": "In our tests on 74 crystals, 83 quadrupole couplings of various elements lay typically 10% from the measured ones, and within 25% four times in five, though small ones can be far off."}, "notes": ["The gradients are for atoms at rest. Vzz is the tensor's principal value of largest size. A coupling is the size of eQVzz/h, for the isotope's tabulated quadrupole moment Q (Stone, IAEA, INDC(NDS)-0833, 2021, and for Bi arXiv:2503.19488). The gradients are calculated with harder PAW data than usual, which can change the gradients at elements other than Bi by about a tenth.", "Spin–orbit coupling is left out, which can move the gradients at and beside Bi. In our tests it moved some heavy elements' by next to nothing, and Bi's in Bi₂Se₃ by over half.", "The gradient at Ni is less sure than the known error says. In our repeats of gradients over 0.3 × 10²¹ V/m² that passed our other checks, our DFT code's and VASP's sizes differed by over a quarter at 17 of 48 sites of Ni and 12 of 44 of Ir, against 4% of all others."], "caution": "Some of these results are doubtful; see the notes after them.", "values": {"sites": {"Ba": {"Vzz_1e21_V_per_m2": -6.96, "asymmetry": 0.31, "isotope": "137Ba", "quadrupole_coupling_size_MHz": 39.7, "highest_NQR_line_MHz": 20.2}, "Ni": {"Vzz_1e21_V_per_m2": -1.6, "asymmetry": 0.97, "isotope": "61Ni", "quadrupole_coupling_size_MHz": 6.25, "highest_NQR_line_MHz": 3.58}, "Bi": {"Vzz_1e21_V_per_m2": 55.4, "asymmetry": 0.4, "Vzz_axis": "at 89° to its shortest bond (to Ni)", "isotope": "209Bi", "quadrupole_coupling_size_MHz": 566, "highest_NQR_line_MHz": 93.1}}}, "structure": {"cell": {"a": 12.167, "b": 4.473, "c": 4.808, "beta": 109.42}, "sites": [["Ba", "2a", 0, 0, 0], ["Ni", "4i", 0.2467, 0, 0.8434], ["Bi", "4i", 0.3459, 0, 0.4107]], "relaxed_in": "r²SCAN", "starting_structure": "a guess, made by putting other elements into another crystal's structure, and relaxing or resizing it with learned potentials"}, "ground_state": {"method": "r²SCAN", "program": "our DFT code", "energy_above_hull_meV_per_atom": 104, "magnetic_order": "none"}, "notes_on_the_results": {"notes": ["By Löwdin's projections, Bi's p orbital along the axis of Vzz holds 1.05 electrons, and the two across it 1.26 each on average. These counts move charge from anions to cations, so they compare only between sites with like neighbours, and to about 0.03 electron. In our tests such counts followed large changes of a gradient, but not always those of about 10%.", "At Ba and Ni, a coarser mesh of k-points may change the gradient by up to a quarter, or by 0.04 × 10²¹ V/m² where it is small.", "Where the asymmetry is near 1, Vzz's sign and axis say little.", "The remaining notes are on the crystal's structure and ground state.", "Learned potentials relaxed some other structures of this formula and put them higher, and DFT didn't calculate them, so one may still be lower."]}, "run_times": {"this_property": ["Our DFT code, r²SCAN single point with electric field gradients, 2 runs (5 atoms, 800 eV cutoff): 33 s (1,625 k-points) and 77 s (3,360 k-points) on 16 vCPUs (AMD EPYC).", "Our DFT code, r²SCAN single point (5 atoms, 800 k-points): 37 s on 4 vCPUs (AMD EPYC).", "Together these used 32 vCPU-minutes."]}}